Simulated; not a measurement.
{"formula": "Cs2HgAlBr5", "space_group": "I4mm", "property": "electric field gradients and quadrupole couplings", "method": {"name": "r²SCAN+rVV10", "program": "dft", "known_error": "These runs use's own PAW data, which differ from the ground state's."}, "notes": ["The gradients are for atoms at rest. Vzz is the tensor's principal value of largest size. A coupling is the size of eQVzz/h, for the isotope's tabulated quadrupole moment Q (Stone, IAEA, INDC(NDS)-0833, 2021). A site's number counts its element's sites in the structure's order.", "Spin–orbit coupling is left out, which can move the gradients at and beside Hg. In our tests it moved some heavy elements' by next to nothing, and Bi's in Bi₂Se₃ by over half.", "We haven't compared a gradient at Hg with measurement, so the known error doesn't cover it.", "The remaining notes are on the crystal's structure and ground state.", "The gap of a halide in r²SCAN+rVV10 is typically 25 to 35% too narrow, by our tests.", "With spin–orbit coupling a gap in r²SCAN+rVV10 is usually too narrow, so it needn't be nearer the real one than the gap without."], "structure": {"cell": {"a": 7.787, "c": 9.994}, "sites": [["Cs", "4b", 0, 0.5, 0], ["Hg", "2a", 0, 0, 0.0641], ["Al", "2a", 0, 0, 0.7072], ["Br", "2a", 0, 0, 0.4724], ["Br", "8c", 0.22, 0.22, 0.7543]], "relaxed_in": "r²SCAN+rVV10", "starting_structure": "a calculated one from the Alexandria database"}, "values": {"sites": {"Cs": {"Vzz_1e21_V_per_m2": 2.73, "asymmetry": 0.29, "isotope": "133Cs", "quadrupole_coupling_size_MHz": 0.226, "highest_NQR_line_MHz": 0.048}, "Hg": {"Vzz_1e21_V_per_m2": -1.41, "asymmetry": 0.0, "Vzz_axis": "along c (towards a neighbouring Al)", "isotope": "201Hg", "quadrupole_coupling_size_MHz": 13.2, "highest_NQR_line_MHz": 6.6}, "Al": {"Vzz_1e21_V_per_m2": 0.97, "asymmetry": 0.0, "isotope": "27Al", "quadrupole_coupling_size_MHz": 3.44, "highest_NQR_line_MHz": 1.03}, "Br1": {"Vzz_1e21_V_per_m2": 25.3, "asymmetry": 0.0, "isotope": "79Br", "quadrupole_coupling_size_MHz": 189, "highest_NQR_line_MHz": 94.3}, "Br2": {"Vzz_1e21_V_per_m2": 23.2, "asymmetry": 0.36, "isotope": "79Br", "quadrupole_coupling_size_MHz": 173, "highest_NQR_line_MHz": 88.6}}}, "ground_state": {"method": "r²SCAN+rVV10", "program": "dft", "energy_above_hull_meV_per_atom": 44, "magnetic_order": "none"}, "run_times": {"this_property": ["r²SCAN+rVV10 single point with electric field gradients (9 atoms, 5×5×5 k-mesh): 17 s on 4 vCPUs (Intel Xeon)."]}}